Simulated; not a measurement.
{"property": "formation energy and charge levels of a defect in a 2D semiconductor or insulator", "host": "monolayer MoS₂ (2H)", "formula": "MoS2", "defect": "Se on a site of S beside a vacancy on a site of S in the same plane of atoms", "symbol": "Se_S–v_S", "series": ["Atoms on a site of S, beside a vacancy on a site of S in the same plane of atoms, in monolayer MoS₂, with what is put in changing", "Monolayers with Se on the site of an anion beside a vacancy on the site of an anion in the same plane of atoms, with the host changing"], "method": "Plane-wave PAW DFT in our DFT code, on a free-standing monolayer that repeats only in its plane, with no symmetry and no vibrations. r²SCAN+rVV10 made 65 rough relaxations in a cell of 48 sites at one k-point, from different sites, remade bonds, random moves and net spins, and from the lowest neutral shapes among 120 relaxations in the learned potential PET-MAD and in another. r²SCAN+rVV10 relaxed the lowest few at each charge in the main cell of 108 sites at Γ, and HSE06, which has no dispersion here, relaxed the lowest few of those, and each charge's shape at the next. r²SCAN+rVV10 also tried HSE06's lowest. rev-vdW-DF2 relaxed only r²SCAN+rVV10's lowest, or failing that HSE06's. Each of these three functionals has its own lattice, which is held. Forces were brought under 0.025 eV/Å. The charges from −2 to +2 were tried. The screened hybrid is a single point on HSE06's structure. It is r²SCAN with a share of exact exchange that follows the sheet's calculated screening, from 6% at short range to 100% at long range. Spin–orbit coupling is only in the values that name it, which are single points with any moment along the normal. Each listed charge's lowest state in the main cell was tested by our DFT code's search for lower electronic states. A charged cell is corrected to a lone defect by our own form of the dielectric-slab correction (after Komsa and others, Phys. Rev. X 4, 031044), with r²SCAN+rVV10's static polarisabilities and the far atoms' potentials. The large cell has 243 sites.", "lab_check_and_known_error": "This kind missed its lab check for levels, sites and ionisation energies, and passed it for the type of doping. The levels were measured by tunnelling in Mo and W dichalcogenides on substrates, while these sheets are free, and are themselves uncertain by 0.1 to 0.35 eV. With spin–orbit shifts added, HSE06's one-electron levels missed 21 measured depths by 0.30 eV on average (14% of the gap, against a mark of 10%), mostly by being shallower, and ordered 87% of clearly different pairs rightly. Its charge transition levels missed 12 by 0.29 eV (15%), the screened hybrid's by 0.27 (14%), and both ordered only 55% rightly. HSE06 had the measured type of doping in 24 of 26 cases, and the site, shape or spin in 10 of 14, some of them measured on thicker crystals, and two hosts' ionisation energies missed by 3% on average. Before doubtful measurements were set aside those were 25 of 29, 10 of 15 and, for three hosts, 6%. No formation energy was checked against a measurement. In r²SCAN+rVV10, and mostly in Mo and W dichalcogenides, a cell about twice as large moved formation energies and levels by 0.02 eV on average (under 1% of the mean energy or gap), though a shallow carrier's can move by 0.2. In that functional VASP repeated 49 formation energies to 0.02 eV on average (0.7% of their mean size), and 99 levels to under 0.01 eV (0.3% of the gap). In 59 cases from across this kind, a search with three times the starts found an HSE06 state that was over 0.1 eV lower (4% of a typical gap) at 10 of 195 charges, by up to 0.85 eV, though at none in a Mo or W dichalcogenide.", "definitions": "A defect counts as named while its guests stay near their sites and no other atom leaves its own by most of a bond. Other defects of the same atoms, such as swaps, weren't searched in full. Charge transition levels are thermodynamic, between the lowest shapes and spins found at each charge, and include the weakly screened energy of charging a sheet in vacuum. Of the band gaps, only the screened hybrid's and G₀W₀'s have that energy too, so a level just beyond another method's edge (a negative depth) can be inside a free sheet's gap. The screened hybrid's depths can be a few tenths of an eV too large, as its gap is mostly wider than G₀W₀'s and lacks spin–orbit coupling. A substrate or a dielectric would narrow the gap, and make donors and acceptors shallower. A carrier spreads over the cell if its mean weight on the outer half of the atoms is over 60% of that on all. A charge that is only such a carrier isn't counted, and a method that doesn't hold a charge has no value for its levels. A defect that is positive at mid-gap acts as a donor, and one that is negative as an acceptor, while a neutral one may still be a deep trap. There two charges are given where a level lies within 0.1 eV, and a neutral defect's spread carrier counts as given up. The screening length is 2π times the in-plane polarisability. One-electron levels are Kohn–Sham eigenvalues above that method's valence band, aligned by the far atoms with no charge correction. They're among the ten bands on either side of the last filled one, less those that spread over the cell. Without spin or spin–orbit coupling each holds two electrons. HSE06's solid reservoirs have r²SCAN+rVV10's cells, which are scaled to its own minimum unless they hold layers, chains or molecules. In a limit that is rich in one of the host's elements, the monolayer sets the other's, and no further compound is considered. A method in which the monolayer is unstable against its elements has no such limits. Heights count from the bent sheet, and nearest atoms are in Å from the defect's middle, with z along the normal. Moments are Hirshfeld's. A small v is a vacancy.", "notes": ["At the charge +2, r²SCAN+rVV10 didn't hold a further hole at the defect.", "In r²SCAN+rVV10 the level to the charge -2 lies well inside the conduction band, and isn't listed.", "In the screened hybrid the charge +1 is stable over less than 0.15 eV, which is within the method's error."], "host_values": {"lattice_constants_Å": {"HSE06": [3.15], "r²SCAN+rVV10": [3.172], "rev-vdW-DF2": [3.17]}, "bonds_in_HSE06_Å": {"Mo–S": [2.39]}, "band_gap_eV": {"HSE06": 2.22, "screened hybrid": 2.75, "r²SCAN+rVV10": 1.77, "rev-vdW-DF2": 1.73, "r²SCAN+rVV10 with spin–orbit coupling": 1.73, "G₀W₀ from r²SCAN, on HSE06's structure": 2.49}, "valence_band_from_the_vacuum_eV": {"HSE06": -6.38, "screened hybrid": -6.66, "r²SCAN+rVV10": -6.16, "rev-vdW-DF2": -6.16, "r²SCAN+rVV10 with spin–orbit coupling": -6.12}, "static_screening_length_in_r²SCAN+rVV10_Å": 42.2, "formation_energy_eV_per_formula_unit": {"HSE06": -2.92, "r²SCAN+rVV10": -2.78, "rev-vdW-DF2": -2.68}}, "formation_energy_when_neutral_eV": {"from solid Se (P3_121) and α-S": {"HSE06": 3.21, "r²SCAN+rVV10": 3.32, "rev-vdW-DF2": 3.23, "r²SCAN+rVV10 in the large cell": 3.32}, "on the two limits": "They are lower bounds, since a guest's own compounds with the host's elements may form first, which can raise them by several eV.", "Mo-rich, with Se from solid Se (P3_121)": {"HSE06": 0.28, "r²SCAN+rVV10": 0.54, "rev-vdW-DF2": 0.56}, "S-rich, with Se from solid Se (P3_121)": {"HSE06": 3.21, "r²SCAN+rVV10": 3.32, "rev-vdW-DF2": 3.23}}, "energy_to_part_it_into_its_two_neutral_defects_eV": {"HSE06": 0.01, "r²SCAN+rVV10": 0.01, "rev-vdW-DF2": 0.01}, "charge_with_the_Fermi_level_at_mid_gap": {"HSE06": "0", "screened hybrid": "0", "r²SCAN+rVV10": "0", "rev-vdW-DF2": "0"}, "charges_stable_within_the_gap": {"HSE06": [0, -1], "screened hybrid": [1, 0, -1]}, "charge_transition_levels": [{"transition": "(+1/0)", "from_the_vacuum_eV": {"HSE06": -6.54, "screened hybrid": -6.54}, "above_the_valence_band_eV": {"HSE06": -0.17, "screened hybrid": 0.12}, "below_the_conduction_band_eV": {"HSE06": 2.39, "screened hybrid": 2.64}}, {"transition": "(0/-1)", "from_the_vacuum_eV": {"HSE06": -4.64, "screened hybrid": -4.61, "r²SCAN+rVV10": -4.62, "rev-vdW-DF2": -4.57, "r²SCAN+rVV10 with spin–orbit coupling": -4.61, "r²SCAN+rVV10 in the large cell": -4.61}, "above_the_valence_band_eV": {"HSE06": 1.74, "screened hybrid": 2.05, "r²SCAN+rVV10": 1.54, "rev-vdW-DF2": 1.59, "r²SCAN+rVV10 with spin–orbit coupling": 1.51, "r²SCAN+rVV10 in the large cell": 1.55}, "below_the_conduction_band_eV": {"HSE06": 0.49, "screened hybrid": 0.71, "r²SCAN+rVV10": 0.22, "rev-vdW-DF2": 0.14, "r²SCAN+rVV10 with spin–orbit coupling": 0.22, "r²SCAN+rVV10 in the large cell": 0.22}}], "agreement_of_the_methods": "HSE06, r²SCAN+rVV10 and rev-vdW-DF2 agree on the sign of the formation energy from the elements, and span 0.11 eV, or 3% of the largest. HSE06, screened hybrid, r²SCAN+rVV10 and rev-vdW-DF2 agree on its charge at mid-gap. From the vacuum, the 2 functionals' (+1/0) levels span 0.00 eV, or 0% of HSE06's gap. From the vacuum, the 4 functionals' (0/-1) levels span 0.07 eV, or 3% of HSE06's gap.", "states": [{"charge": 1, "method": "HSE06", "net_spin_μB": 1, "structure": "One Se lies 0.17 Å outwards and 0.08 Å sideways from a site of S, with 3 Mo at 2.50 (×2) and 2.53 Å. A site of S is empty, and around it Mo–Mo is 3.13 and 3.16 (×2) Å, against 3.15 Å in the perfect sheet. The two sites are 3.15 Å apart, in one plane of atoms.", "largest_moments_μB": ["Mo 0.25", "Mo 0.22", "Mo 0.21"], "Bader_charges_e": ["Se -0.46"], "one_electron_levels_in_the_gap_eV": {"HSE06": ["1.38 (×2): up, empty, 70% on Mo, 28% on S", "0.47: down, empty, 69% on Mo, 29% on S", "1.73 (×2): down, empty, 70% on Mo, 28% on S"]}, "charge_correction_eV": 0.77, "nearest_atoms": ["Se 0.77 -1.33 1.71", "Mo 0.80 -3.22 0.03", "Mo 2.36 -0.45 -0.01", "Mo -0.79 -0.47 -0.04", "Mo 0.81 2.24 -0.05", "Mo -2.35 2.24 -0.06", "S 0.78 -1.41 -1.53", "S -2.32 4.01 1.51", "S -0.76 1.33 -1.55", "S 0.78 4.01 1.52", "S -3.87 1.34 1.51", "S -2.34 -1.35 1.52", "S 2.35 1.36 1.53", "S 3.95 -1.38 1.54", "S 2.39 -4.13 1.57", "S -0.78 -4.13 1.57"]}, {"charge": 0, "method": "HSE06", "net_spin_μB": 0, "structure": "One Se lies 0.16 Å outwards and 0.12 Å sideways from a site of S, with 3 Mo at 2.50 (×2) and 2.54 Å. A site of S is empty, and around it Mo–Mo is 3.02 and 3.04 (×2) Å, against 3.15 Å in the perfect sheet. The two sites are 3.15 Å apart, in one plane of atoms.", "Bader_charges_e": ["Se -0.47"], "one_electron_levels_in_the_gap_eV": {"HSE06": ["1.83 (×2): empty, 71% on Mo, 27% on S"], "r²SCAN+rVV10 with spin–orbit coupling": ["1.27 (×2): empty", "1.32 (×2): empty"]}, "nearest_atoms": ["Se 0.76 -1.31 1.69", "Mo 0.80 -3.23 0.02", "Mo -0.78 -0.43 -0.07", "Mo 2.37 -0.47 -0.03", "Mo 0.77 2.20 -0.09", "Mo -2.29 2.19 -0.10", "S -2.29 3.96 1.49", "S 0.76 3.97 1.49", "S -3.82 1.31 1.49", "S -2.32 -1.33 1.50", "S 2.31 1.34 1.50", "S 0.79 -1.41 -1.55", "S 3.95 -1.39 1.53", "S 2.39 -4.13 1.56", "S -0.78 -4.13 1.56", "S -0.76 1.31 -1.66"]}, {"charge": -1, "method": "HSE06", "net_spin_μB": 1, "structure": "One Se lies 0.16 Å outwards and 0.13 Å sideways from a site of S, with 3 Mo at 2.50 (×2) and 2.55 Å. A site of S is empty, and around it Mo–Mo is 3.02, 3.05 and 3.17 Å, against 3.15 Å in the perfect sheet. The two sites are 3.14 Å apart, in one plane of atoms.", "largest_moments_μB": ["Mo 0.60", "Mo 0.58", "Mo -0.27", "Mo -0.08"], "Bader_charges_e": ["Se -0.50"], "one_electron_levels_in_the_gap_eV": {"HSE06": ["0.08: up, filled, 70% on Mo, 30% on S", "0.95: up, filled, 70% on Mo, 29% on S", "2.18: up, empty, 76% on Mo, 22% on S", "0.28: down, filled, 69% on Mo, 28% on S", "2.19: down, empty, 76% on Mo, 23% on S"], "r²SCAN+rVV10 with spin–orbit coupling": ["0.02: filled", "0.08: filled", "0.25: filled", "1.04: filled", "1.63: empty", "1.68: empty"]}, "charge_correction_eV": 0.75, "nearest_atoms": ["Se 0.76 -1.30 1.68", "Mo -0.79 -0.42 -0.07", "Mo 0.80 -3.23 0.02", "Mo 2.39 -0.49 -0.03", "Mo 0.82 2.17 -0.14", "Mo -2.35 2.17 -0.14", "S -2.31 3.94 1.47", "S 0.78 3.94 1.47", "S -2.33 -1.33 1.50", "S 2.33 1.32 1.50", "S -3.85 1.29 1.49", "S 0.79 -1.42 -1.54", "S 2.39 -4.13 1.56", "S -0.78 -4.13 1.56", "S 3.96 -1.40 1.53", "S -0.76 1.32 -1.67"]}], "run_times": ["r²SCAN+rVV10 single point in our DFT code (48 atoms): 16 s on 4 vCPUs (AMD EPYC).", "r²SCAN+rVV10 rough relaxations of the search, up to eight in turn, in our DFT code, 19 runs (47 atoms): 21 to 1,083 s each on 4 vCPUs (AMD EPYC 9755).", "relaxations with a learned potential, and not DFT (47 atoms): 5 s on one shared H100.", "relaxations with the learned potential PET-MAD, and not DFT (47 atoms): 101 s on 16 vCPUs (AMD EPYC).", "r²SCAN+rVV10 single point in our DFT code, 4 runs (107 to 108 atoms): 25 to 112 s each on 16 vCPUs (AMD EPYC, AMD EPYC 9755, Intel Xeon 6975P-C).", "r²SCAN+rVV10 relaxation in our DFT code, 7 runs (107 atoms): 57 to 153 s each on 16 vCPUs (AMD EPYC 9755, Intel Xeon 6975P-C).", "HSE06 single point in our DFT code (108 atoms): 13 s on one H200.", "HSE06 relaxation in our DFT code, 3 runs (107 atoms): 11 to 17 s each on one H100.", "HSE06 search for a lower electronic state in our DFT code, 3 runs (107 atoms): 31 to 37 s each on one H100.", "screened hybrid single point in our DFT code (108 atoms): 22 s on one H200.", "screened hybrid single point with a search for a lower electronic state in our DFT code, 3 runs (107 atoms): 38 to 87 s each on one H100.", "rev-vdW-DF2 single point in our DFT code (108 atoms): 21 s on 16 vCPUs (AMD EPYC).", "rev-vdW-DF2 relaxation with a search for a lower electronic state in our DFT code, 3 runs (107 atoms): 67 to 231 s each on 16 vCPUs (AMD EPYC 9755, Intel Xeon 6975P-C).", "r²SCAN+rVV10 search for a lower electronic state in our DFT code, 2 runs (107 atoms): 389 to 401 s each on 16 vCPUs (Intel Xeon 6975P-C).", "r²SCAN+rVV10 spin–orbit single point in our DFT code (108 atoms): 10 s on one H200.", "r²SCAN+rVV10 spin–orbit single point with a search for a lower electronic state in our DFT code, 2 runs (107 atoms): 16 to 34 s each on one H100.", "r²SCAN+rVV10 single point in our DFT code (243 atoms): 14 s on one H200.", "r²SCAN+rVV10 relaxation in our DFT code, 2 runs (242 atoms): 14 to 23 s each on one H100."]}